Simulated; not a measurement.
{"formula": "BaC2O2N2", "space_group": "R-3c", "property": "large polarons", "method": {"name": "r²SCAN, by Fröhlich's model and Feynman's solution of it, from the band masses, the Born charges and the vibrations at Γ", "program": "dft", "known_error": "In our tests on six simple semiconductors and halides, the electrons' coupling lay within 20% of the value that follows from measurements in five (listed by Devreese, arXiv:cond-mat/0004497) and was half of it in CuCl (whose measured phonon we took from memory), and holes, edges of d or f bands and compounds of Pb, Bi or Po weren't tested."}, "notes": ["Masses are in electron masses, at the polar phonons' energy from each band edge, and α is the Fröhlich coupling. The model leaves out short-range forces, which can trap a carrier whatever its α.", "Here k is in the reciprocal vectors of the cell that is given.", "The remaining notes are on the crystal's structure and ground state.", "The gap in r²SCAN is typically 20 to 30% too narrow, by our tests."], "structure": {"cell": {"a": 7.101, "c": 40.674}, "sites": [["Ba", "6a", 0, 0, 0.25], ["Ba", "12c", 0, 0, 0.1498], ["C", "36f", 0.038, 0.2023, 0.4621], ["O", "36f", 0.0068, 0.2685, 0.703], ["N", "36f", 0.0391, 0.2107, 0.5385]], "relaxed_in": "r²SCAN", "starting_structure": "a calculated one from the Materials Project"}, "values": {"electron_frohlich_coupling": 6.37, "electron_polaron_binding_meV": null, "electron_polaron_mass_m_e": null, "hole_frohlich_coupling": 15.3, "hole_polaron_binding_meV": null, "hole_polaron_mass_m_e": null, "mean_longitudinal_polar_phonon_meV": 39}, "ground_state": {"method": "r²SCAN", "program": "dft", "energy_above_hull_meV_per_atom": 0, "magnetic_order": "none"}, "notes_on_the_results": {"notes": ["ε∞ is 3.04 and ε₀ is 7.96, and 1/ε∞ − 1/ε₀, as a mean over directions, is 0.205. The longitudinal polar modes that screen most lie between 20 and 192 meV. One mean stands for them only roughly.", "Electrons, at the zone-boundary point k = (0, 0.5, 1): the conductivity mass is 2.6, and α uses ⟨√m⟩² = 2.3. Summed over the polar modes, α is 6.37, and with a mean phonon of 39 meV the length √(ħ/2mω) is 6.5 Å. The polaron is bound by 279 meV, and its mass is 25. The polaron's binding and mass count as no value, since so strongly coupled a carrier may well trap itself and hop, which a large polaron's model doesn't describe.", "Holes, at a point near k = (0.3, 0.3, 0): the conductivity mass is 11, and α uses ⟨√m⟩² = 12, over 2 bands. Summed over the polar modes, α is 15.29, and with a mean phonon of 37 meV the length √(ħ/2mω) is 2.9 Å. The polaron is bound by 1040 meV, and its mass is 13000. With the band's anisotropy, the coupling adds to the polaron's mass, to first order, as α = 18.32 would in a round band. The bands' mixing, which is left out, would make the polaron heavier. By direction and band, the masses run from about 4.1 to 140 or more, so one mass stands for them only roughly. The polaron's binding and mass count as no value, since so strongly coupled a carrier may well trap itself and hop, which a large polaron's model doesn't describe.", "Each band within 0.12 eV of an edge is calculated out to 0.4 Å⁻¹ from it, and interpolated smoothly between the calculated directions. The conductivity mass is from the carriers' mean squared speed in those bands, by Boltzmann's weights. Their kT is set to two fifths of the phonons' energy, so that a parabolic band's current would be carried at that energy.", "For the coupling and the range of masses, a band is taken as a parabola in each direction, which understates α and the polaron's mass where it flattens further out. Where it doesn't reach the phonons' energy, the parabola is fitted where it comes nearest to that, and is rough. In the coupling, a split-off band counts by its Boltzmann factor at 300 K, or is left out if it's over 0.04 eV away and flat in some direction. A polaron's mass is the conductivity mass times the factor that Feynman's whole solution gives for the ellipsoid that best fits its band.", "The remaining notes are on the crystal's structure and ground state.", "An estimate puts this formula's other structure higher. It rests on a stored DFT result in the DFT code's r²SCAN+rVV10, shifted by a fit to the scale of the DFT code's r²SCAN. Only the shift depends on a structure that a learned potential relaxed."]}, "run_times": {"this_property": ["r²SCAN DFPT Γ-point phonons, permittivity and Born charges with their ground state (42 atoms, 25 k-points, further k-points of its own for the field's response): 99 s on 16 vCPUs (AMD EPYC).", "r²SCAN single point with band energies, 2 runs (42 atoms, 25 k-points): 37 s (bands at 98 k-points) and 48 s (bands at 196 k-points) on 16 vCPUs (AMD EPYC).", "Together these used 49 vCPU-minutes."]}}